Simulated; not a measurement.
{"formula": "YCoNi", "space_group": "Imma", "property": "magnetic ground state among collinear orders", "method": {"name": "r²SCAN", "program": "dft", "known_error": "On metals of V to Ni other than oxides and halides in our tests, it told rightly whether a magnet has a net moment or is an antiferromagnet in 82 of 96, made strong magnets' net moments 14% too large on average, and gave moments to 13 of 22 that have no magnetic order. Its competing phases and elements may have used any of our builds. Put on one zero, their energies agreed within 0.13 meV per atom in nine of ten, but about one magnetic run in fifty ended in another state."}, "notes": ["The moments are spins alone, and a site's is that within a sphere whose radius is about 0.4 of its atom's shortest bond.", "r²SCAN puts the magnetic metals Cr, Fe and Co too low in energy beside many of their compounds, so one that has been made can seem unstable, most of all where that element is among its competing phases.", "Plain r²SCAN's moments in the antiferromagnetic metals that we tested were about right where the measured ones are large, but 1 to 2 μB too high where those are about 2 μB or less. Plain r²SCAN also gives moments, small or large, to many metals that have no magnetic order."], "caution": "Some of these results are doubtful; see the notes after them.", "structure": {"cell": {"a": 4.876, "b": 5.143, "c": 7.337}, "sites": [["Y", "4e", 0, 0.25, 0.6199], ["Co", "4c", 0.25, 0.25, 0.25], ["Ni", "4a", 0, 0, 0]], "relaxed_in": "r²SCAN", "starting_structure": "a calculated one from the Materials Project"}, "values": {"magnetic_order": "antiferromagnetic", "kind_of_order_is_decided_in_this_method": true, "net_moment_μB_per_formula_unit": 0.0, "site_moments_μB": {"Y": [0.09, -0.09], "Co": [1.56, -1.56], "Ni": [0.25, -0.25, 0.0]}, "list_of_orders": [{"order": "the ground state's order (spins opposed in none of the Co–Co pairs at 2.43 Å, half at 4.48 Å and all at 7.37 Å)", "energy_meV_per_magnetic_atom": -8.8}, {"order": "parallel spins", "energy_meV_per_magnetic_atom": 0}, {"order": "spins opposed in none of the Co–Co pairs at 2.43 Å, half at 4.48 Å and none at 7.37 Å", "energy_meV_per_magnetic_atom": 0.8}, {"order": "spins opposed in none of the Co–Co pairs at 2.43 Å, 1/4 at 4.48 Å and half at 7.37 Å", "energy_meV_per_magnetic_atom": 5.8}, {"order": "spins opposed in all of the Co–Co pairs at 2.43 Å, none at 4.48 Å and none at 7.37 Å (1.2 μB on Co)", "energy_meV_per_magnetic_atom": 227}]}, "ground_state": {"method": "r²SCAN", "program": "dft", "energy_above_hull_meV_per_atom": 60}, "notes_on_the_results": {"notes": ["By their coarse meshes of k-points, the list's energies can be several meV off.", "Spins are parallel out to 2.44 Å, and opposed in half of the Co–Co pairs at 4.48 Å and in none at 4.88 Å. The spins form alternating (011) layers, 4.2 Å apart.", "This is the lowest state found from 12 collinear starts. The list's distances and energies, per Co, are from rougher runs with fewer k-points, on the structure relaxed from parallel spins. With the two compared states relaxed and with the full k-points, this state lies 13.3 meV per Co below parallel spins. The list leaves out further states, from +23 up.", "In its magnetic order, a distortion strains the crystal by up to 1.1% and shifts atoms by up to 0.02 Å, which is averaged out in the structure that is given."]}}